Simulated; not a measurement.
{"formula": "FrNaBr2", "space_group": "P4/nmm", "property": "relaxed structure and formation energy", "method": {"name": "r²SCAN+rVV10", "program": "dft", "known_error": "On compounds with a large volume per atom in our tests, it missed measured formation enthalpies by 0.06 eV per atom and volumes by 1.7% on average."}, "notes": ["A learned potential took the relaxation's first steps, and DFT finished it. No distortion of lower symmetry was looked for, except any that an order of spins or orbitals brings, so the crystal may be unstable against one.", "The values with spin–orbit coupling rest on a further run, with no atom moved. All the others leave it out.", "The hull is built from a list of measured and predicted phases of these elements, in the same method. Most of those were relaxed by a learned potential and then loosely by DFT, which in a few left the potential's cell as it was.", "A label such as Br1 counts that element's sites, in the structure's order.", "The formation energy is relative to bcc Fr (a calculated form, as the solid has never been made), bcc Na and solid Br₂.", "Our list of phases has no other structure of this formula, so none was compared.", "Nearly all the compounds of Fr from which the hull is built are copies of like elements' compounds, so a missing competing phase is likelier than usual.", "Francium has no stable isotope, so this crystal is radioactive.", "The gap of a halide in r²SCAN+rVV10 is typically 25 to 35% too narrow, by our tests.", "With spin–orbit coupling a gap in r²SCAN+rVV10 is usually too narrow, so it needn't be nearer the real one than the gap without."], "structure": {"origin_choice": 2, "cell": {"a": 5.397, "c": 10.394}, "sites": [["Fr", "2c", 0.25, 0.25, 0.3018], ["Na", "2c", 0.25, 0.25, 0.9128], ["Br", "2a", 0.75, 0.25, 0], ["Br", "2c", 0.25, 0.25, 0.6482]], "relaxed_in": "r²SCAN+rVV10", "before_relaxation": {"source": "a guess, made by putting other elements into another crystal's structure, with its cell estimated from like compounds, by learned potentials and a fit to DFT's volumes", "space_group": "P4/nmm", "origin_choice": 2, "cell": {"a": 5.483, "c": 10.594}, "sites": [["Fr", "2c", 0.25, 0.25, 0.304], ["Na", "2c", 0.25, 0.25, 0.9148], ["Br", "2a", 0.75, 0.25, 0], ["Br", "2c", 0.25, 0.25, 0.6489]]}}, "values": {"formation_energy_eV_per_atom": -1.849, "energy_above_hull_meV_per_atom": 47, "band_gap_eV": 4.52, "gap_is_direct": false, "least_direct_gap_eV": 4.57, "density_g_per_cm3": 4.45, "volume_Å3_per_atom": 37.85, "magnetic_order": "none", "formation_energy_with_spin_orbit_eV_per_atom": -1.847, "band_gap_with_spin_orbit_eV": 4.38, "least_direct_gap_with_spin_orbit_eV": 4.38, "dimensions_of_bonding": 3, "is_polar": false, "nearest_neighbours_Å": {"Na–Br": 2.75, "Fr–Br": 3.6}, "neighbours": {"Fr": "9 Br (1 at 3.60, 4 at 3.85 and 4 at 4.14 Å) and 1 Na at 4.04 Å", "Na": "5 Br (1 at 2.75 and 4 at 2.85 Å) [NaBr₅ square pyramid]", "Br1": "4 Na at 2.85 Å and 4 Fr at 4.14 Å", "Br2": "1 Na at 2.75 Å and 5 Fr (1 at 3.60 and 4 at 3.85 Å)"}, "lowest_mixture_of_other_formulas": [{"formula": "FrBr", "space_group": "Pm-3m", "share_of_atoms": 0.5, "formation_energy_eV_per_atom": -1.992, "structure_is_by_analogy": true}, {"formula": "NaBr", "space_group": "Fm-3m", "share_of_atoms": 0.5, "formation_energy_eV_per_atom": -1.8, "structure_is_from": "the Materials Project"}], "energy_above_that_mixture_meV_per_atom": 47}, "notes_on_the_results": {"notes": ["Through its 5 Br, Na shares edges with 4 Na, and corners with 4 Na (Na–Br–Na 143°). That count leaves out Fr.", "The relaxed crystal is itself among the listed phases, one built by analogy with a form of CsLiBr₂.", "No moments survive from a start with parallel spins.", "The band gap is indirect, from A to Γ. The least direct gap lies at Γ."]}, "run_times": {"relaxation_and_ground_state": ["The learned potential PET-MAD, first guess at the structure, which DFT may not use (8 atoms): 13 s on 4 vCPUs (AMD EPYC).", "r²SCAN+rVV10 single point, 2 runs (8 atoms): 19 s (18 k-points) and 40 s (36 k-points, spin-polarised) on 4 vCPUs (Intel Xeon).", "r²SCAN+rVV10 relaxation (8 atoms, 36 k-points, 8 steps): 1.7 min on 4 vCPUs (Intel Xeon).", "r²SCAN+rVV10 relaxation (8 atoms, 128 k-points, 3 steps): 26 s on 16 vCPUs (Intel Xeon).", "r²SCAN+rVV10 single point with band energies, 2 runs (8 atoms, 36 k-points): 24 s (bands at 19 k-points) and 29 s (bands at 43 k-points) on 4 vCPUs (Intel Xeon).", "r²SCAN+rVV10+SOC single point with band energies, 2 runs (8 atoms, 18 k-points): 36 s (bands at 13 k-points) and 2.1 min (with a search for the band edges over many further k-points) on 16 vCPUs (Intel Xeon).", "Together these used 65 vCPU-minutes."]}}